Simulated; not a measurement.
{"formula": "CrCl3·6H2O", "space_group": "C2/c", "property": "magnetic ground state among collinear orders", "method": {"name": "r²SCAN+U+rVV10 (U = 1 eV on Cr)", "program": "dft", "known_error": "On oxides and halides with a U in our tests, it told rightly whether a magnet has a net moment or is an antiferromagnet in 158 of 184, missed measured ordered moments by 0.3 μB on average, and gave an order to 10 of 11 that really have none. Its competing phases and elements may have used any of our builds. Put on one zero, their energies agreed within 0.13 meV per atom in nine of ten, but about one magnetic run in fifty ended in another state."}, "notes": ["The moments are spins alone, and a site's is that within a sphere whose radius is about 0.4 of its atom's shortest bond.", "In our tests on oxides, the gap in r²SCAN with a U missed measured ones by 0.5 eV on average, and was about as often too wide as too narrow."], "caution": "Some of these results are doubtful; see the notes after them.", "structure": {"cell": {"a": 12.068, "b": 6.496, "c": 11.562, "beta": 94.58}, "sites": [["Cr", "4c", 0.25, 0.25, 0], ["O", "8f", 0.1044, 0.1891, 0.0657], ["O", "8f", 0.0786, 0.2451, 0.5679], ["O", "8f", 0.1982, 0.4774, 0.4365], ["H", "8f", 0.0366, 0.2081, 0.0106], ["H", "8f", 0.0887, 0.2609, 0.1375], ["H", "8f", 0.0662, 0.31, 0.642], ["H", "8f", 0.1514, 0.4789, 0.3633], ["H", "8f", 0.1127, 0.1118, 0.5864], ["H", "8f", 0.1601, 0.3865, 0.4901], ["Cl", "4e", 0, 0.4439, 0.25], ["Cl", "8f", 0.1854, 0.0838, 0.8319]], "relaxed_in": "r²SCAN+U+rVV10 (U = 1 eV on Cr)", "starting_structure": "a calculated one from the Materials Cloud three-dimensional crystals database, as copied in the data set Massive Atomic Diversity"}, "values": {"magnetic_order": "ferromagnetic", "kind_of_order_is_decided_in_this_method": false, "net_moment_μB_per_formula_unit": 3.0, "magnetisation_T": 0.15, "site_moments_μB": {"Cr": 2.46}, "list_of_orders": [{"order": "spins opposed in none of the Cr–Cr pairs at 6.50 Å, none at 6.63 Å and all at 6.85 Å", "energy_meV_per_magnetic_atom": -0.1}, {"order": "spins opposed in none of the Cr–Cr pairs at 6.50 Å, half at 6.63 Å and all at 6.85 Å", "energy_meV_per_magnetic_atom": 0.0}, {"order": "parallel spins", "energy_meV_per_magnetic_atom": 0}, {"order": "spins opposed in none of the Cr–Cr pairs at 6.50 Å, half at 6.63 Å and none at 6.85 Å", "energy_meV_per_magnetic_atom": 0.0}, {"order": "spins opposed in all of the Cr–Cr pairs at 6.50 Å, half at 6.63 Å and half at 6.85 Å", "energy_meV_per_magnetic_atom": 0.0}]}, "ground_state": {"method": "r²SCAN+U+rVV10", "program": "dft", "energy_above_hull_meV_per_atom": 0}, "notes_on_the_results": {"notes": ["By their coarse meshes of k-points, the list's energies can be several meV off.", "The lowest orders that were compared lie within 1 meV per magnetic atom of each other, so in this method the crystal would order only below about 10 K, if at all, unless other pairs of spins couple more strongly.", "The magnetic order is undecided, since the lowest states are too close to rank with confidence. One of them has opposed spins and no net moment, and the values are for another.", "This is the lowest state found from eight collinear starts. The list's distances and energies, per Cr, are from rougher runs with fewer k-points, on the structure relaxed from parallel spins. The differences below zero are too small for those runs to tell, and the lowest had no final run. The gap depends on the order: in r²SCAN+U+rVV10 and on the same k-points, another state, with opposed spins and no net moment, has a gap that is 0.13 eV wider. The list leaves out further states, from 0.0 up."]}}